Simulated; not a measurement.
{"material": "amorphous Si₅₆Ge₂₃Na₂₁ oxide", "family": "silicate glasses and oxynitrides", "design": {"base": "Si", "second": "Ge", "second_percent": 23, "third": "Na", "third_percent": 21, "fourth": null, "fourth_percent": 0, "nitrogen": 0}, "nominal_atomic_percent": {"Ge": 8.57, "Na": 7.82, "O": 62.76, "Si": 20.86}, "method": "One cell of this glass, which learned potentials quenched from the melt and DFT then relaxed. One cell's values scatter about the glass's. Springs kept the hot anions from pairing. So fast a quench leaves more disorder than a real glass has, and the composition may really crystallise or unmix. VASP then calculated the cells in r²SCAN+rVV10 at one k-point, without spin. A learned potential proposes how the ions follow a strain or a field, and directions in which it slides are pinned. That can leave one cell's modulus a fifth too high. The moduli are Voigt's averages, an upper bound. Neighbours are counted within 1.32 times the cation's usual distance to its three nearest anions, and their means are over the cations. The mean bond length averages each kind of bond's median. The formation energy is from the elements' crystals and molecules, with no correction. The electrons' responses are plain r²SCAN's. The spectrum is of independent electrons on a finer mesh, with the empty bands raised by HSE06's shift. Tauc's line is fitted where α is 30,000 to 200,000 per cm, and no gap is given where it ends well below the cells' lowest transitions. The index is at 633 nm, from ε∞ in a finite field, with that spectrum's dispersion.", "check_against_measurements": {"summary": "Against measurements on dense films and bulk glasses of oxides and oxynitrides, this method's mean error, and its root-mean-square error in a change, were: density 1% low and 5% (45 cases); Young's modulus 18% low and 21% (29 cases); index 1% high and 3% (34 cases); dielectric constant κ 3% low and 37% (76 cases); Tauc gap 13% low and 23% (31 cases, and 1 with no value). Over amorphous materials of all sorts, they were 1% high and 2% for 50 bond lengths, and 1% high and 13% for 53 coordination numbers. No formation energy or thermal conductivity was compared.", "properties": {"density": {"bar": "met", "least_change_taken_as_resolved": "12%"}, "Young's modulus": {"bar": "missed, with an error in a change of 21% (23% among films), against a bar of 11% and 64% for predicting no change", "least_change_taken_as_resolved": "26%"}, "refractive index": {"bar": "missed, with an error in a change of 4.1% among films, against a bar of 3.5% and 19% for predicting no change", "least_change_taken_as_resolved": "7%"}, "dielectric constant κ": {"bar": "missed, with an error in a change of 37% (45% among films), against a bar of 15% and 90% for predicting no change", "least_change_taken_as_resolved": "45%"}, "Tauc gap": {"bar": "missed, with an error in a change of 23%, against a bar of 9% and 39% for predicting no change", "least_change_taken_as_resolved": "26%"}, "mean bond length": {"bar": "missed, with an error in a change of 2.7% among films, against a bar of 2% and 22% for predicting no change", "least_change_taken_as_resolved": "4%"}, "mean coordination number": {"bar": "missed, with an error in a change of 13% (15% among films), against a bar of 10% and 69% for predicting no change", "least_change_taken_as_resolved": "17%"}}}, "atoms_in_the_cell": {"Ge": 8, "Na": 8, "O": 62, "Si": 21}, "density_g_per_cm3": 2.666, "youngs_modulus_gpa": 57.24, "mean_coordination": 4.378, "mean_bond_length_angstrom": 1.87, "formation_energy_ev_per_atom": -2.571, "bulk_modulus_gpa": 40.152, "shear_modulus_gpa": 22.671, "failures": [], "structure_from_the_learned_potential": {"cubic_cell_side_angstrom": 11.392, "positions_angstrom": {"Ge": [[10.261, 2.247, 4.154], [4.437, 4.62, 4.151], [2.82, 0.621, 5.477], [4.61, 7.608, 3.994], [1.504, 3.512, 6.687], [3.197, 10.206, 2.695], [0.323, 3.138, 10.85], [5.24, 7.793, 7.163]], "Na": [[3.514, 2.675, 9.292], [8.531, 3.355, 10.265], [9.26, 0.272, 11.207], [5.612, 2.035, 1.997], [9.017, 3.663, 6.925], [7.622, 7.72, 5.011], [2.228, 2.214, 2.754], [2.422, 8.579, 6.045]], "O": [[2.683, 0.042, 1.451], [4.133, 4.498, 5.877], [8.395, 5.913, 3.496], [10.303, 6.506, 5.163], [5.839, 7.903, 0.522], [1.592, 10.762, 5.798], [11.378, 10.964, 1.523], [0.16, 3.061, 3.074], [10.424, 5.589, 7.631], [1.688, 9.166, 2.304], [9.75, 3.968, 4.655], [1.636, 9.267, 8.58], [9.702, 3.638, 1.272], [1.061, 1.805, 0.576], [3.745, 6.169, 3.535], [6.622, 9.001, 6.736], [0.768, 4.301, 0.735], [2.328, 2.304, 5.686], [7.955, 9.424, 8.945], [10.568, 4.594, 10.088], [3.742, 6.69, 7.425], [4.851, 10.034, 1.87], [7.805, 1.849, 0.604], [0.767, 0.411, 8.371], [3.582, 9.015, 4.073], [6.533, 5.731, 10.489], [3.283, 11.223, 8.996], [9.274, 1.565, 2.854], [10.476, 2.006, 10.173], [0.962, 4.996, 5.859], [10.248, 8.636, 1.961], [10.48, 9.023, 8.561], [4.124, 3.285, 3.176], [7.907, 11.248, 6.921], [8.315, 7.113, 0.733], [0.415, 6.921, 9.397], [5.03, 4.631, 8.495], [0.611, 7.539, 6.873], [0.148, 1.029, 4.479], [1.285, 10.78, 10.704], [4.132, 0.343, 6.593], [7.688, 4.464, 8.499], [2.611, 4.222, 7.855], [6.159, 5.006, 4.246], [11.234, 9.817, 4.0], [0.037, 2.794, 7.285], [6.083, 8.072, 3.129], [9.22, 6.976, 9.528], [7.63, 9.488, 1.604], [4.122, 9.186, 7.453], [9.202, 1.708, 5.557], [6.368, 6.869, 8.155], [3.275, 0.287, 3.83], [5.375, 7.241, 5.497], [1.263, 2.671, 9.44], [10.347, 10.774, 6.215], [9.767, 1.217, 8.085], [9.386, 9.231, 10.996], [6.465, 5.564, 1.657], [7.49, 3.436, 2.678], [5.846, 10.9, 8.449], [10.87, 5.547, 2.736]], "Si": [[10.481, 5.927, 9.255], [6.785, 6.567, 0.433], [11.276, 1.788, 8.658], [1.26, 0.227, 0.7], [1.714, 10.791, 9.166], [9.222, 8.606, 9.49], [9.33, 0.565, 6.686], [4.353, 10.734, 7.86], [8.556, 2.554, 1.789], [0.12, 9.597, 2.418], [7.142, 4.978, 2.997], [0.105, 10.95, 5.117], [9.871, 5.448, 4.003], [11.309, 6.126, 6.388], [6.057, 8.959, 1.755], [3.923, 5.088, 7.365], [0.469, 8.19, 8.389], [8.909, 8.595, 1.034], [6.485, 5.396, 8.863], [7.117, 10.134, 7.751], [11.119, 4.143, 1.958]]}}, "structure_relaxed_by_dft": {"cubic_cell_side_angstrom": 11.349, "positions_angstrom": {"Ge": [[10.236, 2.245, 4.1], [4.374, 4.598, 4.161], [2.846, 0.656, 5.446], [4.583, 7.574, 3.971], [1.493, 3.52, 6.668], [3.211, 10.184, 2.674], [0.293, 3.127, 10.799], [5.21, 7.783, 7.145]], "Na": [[3.505, 2.767, 9.359], [8.454, 3.2, 10.111], [9.333, 0.242, 11.305], [5.562, 1.753, 2.446], [8.983, 3.636, 6.859], [7.587, 7.707, 4.981], [2.196, 2.211, 2.706], [2.426, 8.559, 6.013]], "O": [[2.676, 0.069, 1.446], [4.074, 4.497, 5.888], [8.33, 5.888, 3.471], [10.237, 6.509, 5.136], [5.844, 7.881, 0.491], [1.629, 10.74, 5.776], [11.333, 10.904, 1.53], [0.173, 3.087, 3.049], [10.385, 5.553, 7.581], [1.722, 9.119, 2.264], [9.707, 3.965, 4.62], [1.649, 9.219, 8.564], [9.655, 3.661, 1.264], [1.018, 1.809, 0.59], [3.692, 6.142, 3.523], [6.598, 8.973, 6.718], [0.773, 4.318, 0.703], [2.331, 2.325, 5.664], [7.933, 9.413, 8.927], [10.495, 4.543, 10.03], [3.703, 6.706, 7.419], [4.875, 10.023, 1.861], [7.799, 1.829, 0.548], [0.723, 0.382, 8.314], [3.584, 9.005, 4.056], [6.52, 5.679, 10.451], [3.256, 11.221, 8.951], [9.258, 1.552, 2.789], [10.424, 1.959, 10.132], [0.958, 4.987, 5.798], [10.24, 8.559, 1.974], [10.449, 8.983, 8.515], [4.066, 3.237, 3.219], [7.865, 11.209, 6.865], [8.299, 7.047, 0.747], [0.404, 6.871, 9.36], [4.992, 4.627, 8.483], [0.622, 7.512, 6.836], [0.176, 1.026, 4.424], [1.265, 10.749, 10.662], [4.165, 0.395, 6.563], [7.655, 4.441, 8.418], [2.55, 4.264, 7.867], [6.106, 4.963, 4.248], [11.244, 9.754, 3.999], [0.025, 2.778, 7.235], [6.064, 8.02, 3.101], [9.164, 6.942, 9.473], [7.64, 9.438, 1.61], [4.104, 9.194, 7.41], [9.163, 1.688, 5.479], [6.338, 6.855, 8.141], [3.35, 0.312, 3.809], [5.343, 7.217, 5.48], [1.245, 2.642, 9.392], [10.325, 10.745, 6.184], [9.693, 1.248, 8.028], [9.389, 9.163, 10.967], [6.394, 5.539, 1.659], [7.445, 3.397, 2.67], [5.832, 10.881, 8.442], [10.827, 5.571, 2.714]], "Si": [[10.419, 5.887, 9.205], [6.762, 6.52, 0.432], [11.216, 1.772, 8.612], [1.244, 0.233, 0.702], [1.697, 10.755, 9.123], [9.192, 8.574, 9.45], [9.286, 0.57, 6.632], [4.344, 10.737, 7.832], [8.515, 2.552, 1.743], [0.153, 9.529, 2.412], [7.079, 4.936, 2.988], [0.138, 10.913, 5.094], [9.815, 5.448, 3.971], [11.263, 6.111, 6.34], [6.062, 8.925, 1.736], [3.877, 5.102, 7.37], [0.482, 8.145, 8.358], [8.907, 8.523, 1.044], [6.461, 5.373, 8.824], [7.092, 10.11, 7.731], [11.083, 4.168, 1.93]]}}, "run_times": ["melt and quench on the learned potential PET-MAD-S 1.6, 5 runs (99 to 102 atoms): 4,266 to 4,835 s each on 4 vCPUs (Intel Xeon).", "r²SCAN+rVV10 relaxation in VASP, 6 runs (99 to 102 atoms): 678 to 1,622 s each on 16 vCPUs (AMD EPYC, Intel Xeon).", "r²SCAN response to a field in VASP, 4 runs (99 to 102 atoms): 1,003 to 2,376 s each on 16 vCPUs (AMD EPYC, Intel Xeon).", "r²SCAN response to a field in VASP (again, by damped steps, as the Born charges had missed their sum rule), 2 runs (102 atoms): 2,449 to 3,097 s each on 16 vCPUs (AMD EPYC, Intel Xeon).", "r²SCAN+rVV10 force constants in VASP, 4 runs (99 to 102 atoms): 706 to 1,229 s each on 16 vCPUs (AMD EPYC).", "r²SCAN+rVV10 elastic constants in VASP, 6 runs (99 to 102 atoms): 1,488 to 2,322 s each on 16 vCPUs (AMD EPYC, Intel Xeon).", "HSE06 levels in VASP, 4 runs (99 to 102 atoms): 138 to 280 s each on 16 vCPUs (AMD EPYC, Intel Xeon).", "r²SCAN optical spectrum in VASP, 4 runs (99 to 102 atoms): 463 to 884 s each on 16 vCPUs (AMD EPYC, Intel Xeon).", "melt and quench on the learned potential PET-MAD-S 1.6 (with VASP's single points, to correct its pressure) (102 atoms): 7,940 s on 4 vCPUs (AMD EPYC)."]}